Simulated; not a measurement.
{"formula": "SiO2", "space_group": "Cmcm", "property": "Bader charges", "method": {"name": "r²SCAN, with Bader's analysis of the density", "program": "our DFT code", "known_error": "In our tests on over 100 crystals, our DFT code's and VASP's mean charges of an element differed by 0.01 e in the median, and by about 0.3 e at most, in perchlorates, where our DFT code's match a calculation with all the electrons."}, "notes": ["A Bader charge is not an oxidation state: in a salt it's usually smaller, and in an alloy it also counts how the atoms share the space.", "Our own script averages the atoms' charges, and gives any maximum of the density on a bond between two like atoms of a non-metal or metalloid to those atoms.", "The remaining notes are on the crystal's structure and ground state.", "A crystal with this formula and space group has been made, but this one began from another, predicted structure, and needn't have the same arrangement of atoms.", "The gap in r²SCAN is typically 20 to 30% too narrow, by our tests."], "caution": "The crystal's structure or ground state is in some doubt; see the notes after the results.", "values": {"mean_charges_e": {"Si": 3.38, "O": -1.69}, "mean_basin_volumes_Å3": {"Si": 2.7, "O": 18.7}}, "structure": {"cell": {"a": 7.504, "b": 16.2, "c": 5.232}, "sites": [["Si", "4c", 0, 0.0569, 0.25], ["Si", "8g", 0.2065, 0.6962, 0.25], ["O", "4a", 0, 0, 0], ["O", "4c", 0, 0.6697, 0.25], ["O", "8d", 0.25, 0.25, 0], ["O", "8g", 0.1763, 0.1134, 0.25]], "relaxed_in": "r²SCAN", "starting_structure": "a calculated one from the Alexandria database"}, "ground_state": {"method": "r²SCAN", "program": "our DFT code", "energy_above_hull_meV_per_atom": 22, "magnetic_order": "none"}, "notes_on_the_results": {"notes": ["The basins leave out 25% of the cell, where the density is under 0.001 electrons per bohr³.", "The remaining notes are on the crystal's structure and ground state.", "The crystal lies 22 meV per atom above another structure of this formula, a measured one (COD 9005017) in space group P3_221."]}, "run_times": {"this_property": ["Our DFT code, r²SCAN single point with Bader charges (18 atoms, 120 k-points): 47 s on 4 vCPUs (Intel Xeon)."]}}